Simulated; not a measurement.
{"formula": "BaSiN2", "space_group": "Cmce", "property": "point defect", "of": {"defect": "Fe on Si's site"}, "method": {"name": "r²SCAN supercell at one k-point, searched from several starting structures in PBEsol, relaxed in VASP, given its energies by single points in our DFT code, corrected for its size, and set against HSE06's band edges", "program": "VASP 6.6.1 for the supercells' structures, with our DFT code for their energies, our DFT code for the band edges and the permittivity, and pydefect 0.10.1 for the correction", "known_error": "Twenty-nine levels of Ti to Cu, nearly all in tetrahedral semiconductors, were 0.2 eV from measured ones on average, but both in gaps of over 3.5 eV were 0.8 too high; formation energies were 0.5 eV off for Schottky and Frenkel pairs, nearly all in halides, and a like calculation of neutral oxygen vacancies was 0.8 eV off. All those tests but the oxygen vacancies' had VASP's energies for the supercells, and not our DFT code's. The cells weren't relaxed again in our DFT code, which would usually change the energies only slightly. A capture's relaxation and emission peak are more sensitive to that."}, "notes": ["Charges from +2 to −4 were calculated, in a supercell of 64 atoms whose images lie 9.9 Å apart. There, at one mean-value k-point, away from Γ, VASP relaxed 36 defect structures with PBEsol, and then, with r²SCAN, the best at each charge that the defect held. A relaxation stops, often at its first step in the second functional, once it is predicted to gain under 4 meV more in the first or 8 meV in the second, and that gain is counted. One that runs out of steps may have up to 50 meV left. The size correction (after Kumagai and Oba) uses a static permittivity of 14.2 to 15.8 by axis.", "The remaining notes are on the crystal's structure and ground state.", "The gap in r²SCAN is typically 20 to 30% too narrow, by our tests."], "caution": "Some of these results are doubtful; see the notes after them.", "structure": {"cell": {"a": 5.612, "b": 11.447, "c": 7.594}, "sites": [["Ba", "8f", 0, 0.1639, 0.0639], ["Si", "8f", 0, 0.0487, 0.6402], ["N", "8e", 0.25, 0.4045, 0.25], ["N", "8f", 0, 0.1012, 0.4201]], "relaxed_in": "r²SCAN", "starting_structure": "a measured one from the Crystallography Open Database"}, "values": {"host_band_gap_eV": 4.12, "stable_charges": [2, 1, 0, -1, -2], "transition_levels": [{"charges": "+2/+1", "above_valence_band_eV": 0.53, "below_conduction_band_eV": 3.6}, {"charges": "+1/0", "above_valence_band_eV": 1.25, "below_conduction_band_eV": 2.87}, {"charges": "0/-1", "above_valence_band_eV": 1.59, "below_conduction_band_eV": 2.53}, {"charges": "-1/-2", "above_valence_band_eV": 3.02, "below_conduction_band_eV": 1.1}], "formation_energy_with_fermi_level_at_valence_band_top_eV": {"+2": -0.39, "+1": 0.14, "0": 1.4, "-1": 2.98, "-2": 6.01, "-3": 10.15, "-4": 14.57}, "formation_energy_with_fermi_level_in_mid_gap_eV": 0.92, "growth_for_these_energies": {"favours_the_defect": "most", "chemical_potentials_from_elements_at_0_K_eV": {"Fe": 0.0, "Si": -2.73}, "in_equilibrium_with": ["elemental Fe", "N₂ gas at 1000 K and 1 bar", "solid Ba₃FeN₃ from the Materials Project"]}, "unpaired_electrons": {"+2": 2, "+1": null, "0": 4, "-1": 5, "-2": 4}, "capture_of_a_carrier": {"charge_before": 0, "captures": "electron", "zero_phonon_line_eV": 2.53, "relaxation_energy_eV": null, "mean_phonon_energy_meV": null, "huang_rhys_factor": null, "classical_barrier_to_nonradiative_capture_eV": null, "emission_peak_if_radiative_eV": null, "emission_width_at_300_K_eV": null}}, "ground_state": {"method": "r²SCAN", "program": "our DFT code", "energy_above_hull_meV_per_atom": 0, "magnetic_order": "none"}, "notes_on_the_results": {"notes": ["Aligned by the mean electrostatic potential, HSE06's valence-band top lies 0.57 eV below r²SCAN's, and its conduction-band bottom 0.21 eV above r²SCAN's, whose gap is 3.34 eV with the supercell's settings. Unless it is said below, a deep level stays put while those edges move, so its depth changes by that edge's shift.", "The formation energies and levels are from single points in our DFT code with r²SCAN, at the same k-point, on the structures that VASP relaxed: the perfect cell's and the defect's at charges of +2, +1, 0, −1, −2, −3 and −4. The elements' energies are our DFT code's too, as the chemical potentials are. The structures, the spins, the orbitals that decide which states count and the relaxation that follows a capture are VASP's. So are r²SCAN's own gap and band edges above.", "At a charge of −2, with four unpaired electrons and 88% of the atoms' spin on one Fe, it has 4 N at 1.91 to 2.13 Å, where Si had 4 N at 1.72 to 1.78 Å. At a charge of −1, with five unpaired electrons and 82% of the atoms' spin on one Fe, it has 4 N at 1.90 to 1.98 Å, where Si had 4 N at 1.72 to 1.78 Å. At a charge of 0, with four unpaired electrons and 85% of the atoms' spin on one Fe, it has 4 N at 1.84 to 1.88 Å, where Si had 4 N at 1.72 to 1.78 Å. At a charge of +1, with one unpaired electron and 81% of the atoms' spin on one Fe, it has 4 N at 1.72 to 1.84 Å, where Si had 4 N at 1.72 to 1.78 Å. At a charge of +2, with two unpaired electrons and 83% of the atoms' spin on one Fe, it has 4 N at 1.73 to 1.79 Å, where Si had 4 N at 1.72 to 1.78 Å.", "At a charge of 0 the defect can capture an electron from the conduction-band bottom, which frees 2.53 eV. The energy that the atoms then give to phonons is too sensitive to the small forces that were left on the initial structure, so it isn't given, and nor is what follows from it. Any error in HSE06's gap passes into these energies. Transitions within Fe's own d or f shells weren't calculated.", "Where Fe has a partly filled d or f shell, its levels are less sure, since r²SCAN misplaces such a shell. The spin isn't settled, since with three unpaired electrons the charge of +1 lies only about 0.11 eV higher than with one.", "N₂ is taken as no richer than at 1000 K and 1 bar, and all else is at 0 K. With the Fermi level less than 0.19 eV above the valence-band top, or less than 1.14 eV below the conduction-band bottom, its energy is below zero, so it would form until it had pushed the Fermi level back.", "The size correction reaches 2.6 eV, so the energy at a charge of −3 and −4 is less sure. The level (+2/+1) lies inside r²SCAN's own valence band, and would leave the gap if it moved with that edge to HSE06's. Only the nearest neighbours are listed, so longer bonds may be left out. HSE06 often makes so wide a gap too narrow, by a few tenths of an eV or, in the widest, by over 2 eV, so levels may lie further from one edge or both than is given, and one just inside the true gap may be missed. The edges' error also passes into the formation energies of charged states, and of those with a shallow or localised carrier."]}, "run_times": {"this_property": ["Our DFT code, r²SCAN single point, 9 runs: from 7 s (16 atoms, 45 k-points) to 2.0 min (64 atoms, 1 k-point, spin-polarised, charged cell) on 4 vCPUs, summing to 11 min.", "Our DFT code, HSE06 single point with band energies (16 atoms, 32 k-points, bands at 4 k-points): 44 s on 16 vCPUs (AMD EPYC).", "Our DFT code, r²SCAN single point with band energies (16 atoms, 90 k-points, bands at 4 k-points): 12 s on 4 vCPUs (AMD EPYC).", "Our DFT code, r²SCAN DFPT Γ-point phonons, permittivity and Born charges with their ground state (16 atoms, 45 k-points, further k-points of its own for the field's response): 33 s on 16 vCPUs (AMD EPYC).", "pydefect, finite-size charge corrections, 40 runs: 2 to 3 s each on 4 vCPUs (AMD EPYC), summing to 1.9 min.", "Its runs, timed or not, include those on the perfect crystal, and any on an element, but not those behind its hull of competing phases."]}}